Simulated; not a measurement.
{"formula": "C12H8CoN4", "space_group": "C2/c", "property": "orbital make-up of the electronic states", "method": {"name": "r²SCAN+rVV10, with Löwdin's projections of the states", "program": "our DFT code", "known_error": "In our tests on 61 crystals, our DFT code and VASP agreed within 0.05 eV on a centre and 1 point on a share nine times in ten, but another choice of orbitals often changes a share by 10 to 60% of itself, and typically moves a centre by 0.1 eV, or by 0.3 for an early metal's d and 0.7 for a metal's p."}, "notes": ["Our DFT code projects the states on free atoms' orbitals, made orthogonal by Löwdin's method, and our own script averages over energy, so counts and shares are approximate.", "A shell's centre is the mean energy of the middle 80% of its filled states, over all its element's atoms, and its marks are the means around their 10% and 90% points. Its count includes its share of the bonds, so a formally empty shell has one too.", "Energies are from the valence-band top, and states are counted down to −12 eV. A shell may have gaps between its marks, so its centre is a mean and needn't be a level. Weight in a distant band can pull a mark far out, and the centre too.", "The shares of the highest filled and the lowest empty state are means over any states that are degenerate with them. Those within 0.3 eV can differ, since a flatter band nearby can outweigh that state.", "The rest of the states lies in shells that aren't named, such as most elements' outer s, or in no orbital, as between the atoms. Most metals' empty p shells aren't projected on, so their neighbours' counts and shares take in part of that weight.", "The remaining notes are on the crystal's structure and ground state.", "Without a U, the gap in r²SCAN+rVV10 of a compound with moments on an open d shell can be several times too narrow.", "r²SCAN+rVV10 can choose the wrong magnetic order, or give one to a crystal that really has none."], "caution": "Some of these results are doubtful; see the notes after them.", "values": {"filled_shells": {"Co 3d": {"electrons_per_atom": 7.3, "centre_eV": -2.15, "lower_mark_eV": -5.1, "upper_mark_eV": -0.4}, "C 2p": {"electrons_per_atom": 2.8, "centre_eV": -5.3, "lower_mark_eV": -10.1, "upper_mark_eV": -1.3}, "N 2p": {"electrons_per_atom": 3.5, "centre_eV": -5.06, "lower_mark_eV": -9.7, "upper_mark_eV": -1.4}, "H 1s": {"electrons_per_atom": 0.7, "centre_eV": -6.8, "lower_mark_eV": -10.3, "upper_mark_eV": -3.9}}, "shares_within_0.3_eV_of_the_valence_band_top_percent": {"C 2p": 44, "Co 3d": 39, "N 2p": 15, "the rest": 2}, "shares_within_0.3_eV_of_the_conduction_band_bottom_percent": {"Co 3d": 74, "C 2p": 10, "N 2p": 8, "the rest": 8}, "shares_of_the_highest_filled_state_percent": {"C 2p": 44, "Co 3d": 40, "N 2p": 15, "the rest": 2}, "shares_of_the_lowest_empty_state_percent": {"Co 3d": 74, "C 2p": 10, "N 2p": 8, "the rest": 8}}, "structure": {"cell": {"a": 24.737, "b": 5.818, "c": 7.145, "beta": 93.62}, "sites": [["Co", "4e", 0, 0.0514, 0.25], ["C", "8f", 0.0942, 0.3078, 0.3955], ["C", "8f", 0.107, 0.1382, 0.6689], ["C", "8f", 0.135, 0.2527, 0.5331], ["C", "8f", 0.1936, 0.2588, 0.5208], ["C", "8f", 0.2197, 0.4346, 0.4283], ["C", "8f", 0.225, 0.074, 0.5921], ["N", "8f", 0.0464, 0.2215, 0.4416], ["N", "8f", 0.0544, 0.1176, 0.6134], ["H", "8f", 0.0977, 0.3894, 0.2608], ["H", "8f", 0.1224, 0.0718, 0.8028], ["H", "8f", 0.1966, 0.4187, 0.8745], ["H", "8f", 0.2058, 0.0679, 0.1606]], "relaxed_in": "r²SCAN+rVV10", "starting_structure": "a measured one, of the deuterated compound, from the Crystallography Open Database"}, "ground_state": {"method": "r²SCAN+rVV10", "program": "our DFT code", "energy_above_hull_meV_per_atom": 239, "magnetic_order": "antiferromagnetic"}, "notes_on_the_results": {"notes": ["What a shell has below the lowest energy that is counted, as in the 2s bands of N, O and F, is left out, so its count can be short. That limit may run through a band here, so the marks and centres of C 2p and H 1s may depend on it.", "The remaining notes are on the crystal's structure and ground state.", "Its volume ends 12% smaller and its cell's b ends 13% shorter than in the measured structure from which it began, which is beyond the usual error."]}, "run_times": {"this_property": ["Our DFT code, r²SCAN+rVV10 single point with density of states (50 atoms, 100 k-points, 800-point k-mesh for the density of states, spin-polarised): 16 min on 16 vCPUs (AMD EPYC)."]}}